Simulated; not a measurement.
{"formula": "Cs2Cu(SO4)2·6H2O", "space_group": "P2_1/c", "property": "refractive index and optical absorption", "method": {"name": "r²SCAN by independent particles, moved to HSE06's gap, without excitons, local fields, phonons or spin–orbit coupling", "program": "dft", "known_error": "We have no test on magnets, and in our tests on 54 other crystals with direct gaps over 1.2 eV, it missed the refractive index measured below the gap by 3% on average."}, "notes": ["The onsets share the error of HSE06's gap. In our tests on nine magnetic oxides of copper, HSE06's gap was always wider than the measured one, by 1.4 eV on average.", "The remaining notes are on the crystal's structure and ground state.", "r²SCAN can choose the wrong magnetic order, or give one to a crystal that really has none."], "caution": "Some of these results are doubtful; see the notes after them.", "values": {"refractive_index_at_long_wavelengths": 1.48, "electronic_permittivity": 2.2, "refractive_index_at_589_nm": 1.49, "birefringence_at_long_wavelengths": 0.01, "birefringence_at_589_nm": 0.01, "abbe_number": 95, "onset_of_direct_absorption_at_1_per_μm_eV": 5.72, "onset_above_band_gap_eV": 1.14, "onset_of_direct_absorption_at_10_per_μm_eV": 9.79, "direct_absorption_at_589_nm_per_μm": 0, "efficiency_of_an_ideal_solar_cell_0.5_μm_thick_by_direct_absorption_percent": 0.0}, "measured": ["Measured: refractive index 1.5061 (at 589 nm, middle principal value, 298 K).", "Measured: refractive index 1.5159 (single crystal, at 434 nm, least principal value).", "Measured: size of the birefringence 0.0105 (monoclinic Tutton's salt, single crystal, at 589 nm)."], "structure": {"cell": {"a": 6.277, "b": 12.739, "c": 9.449, "beta": 105.94}, "sites": [["Cs", "4e", 0.3556, 0.145, 0.6136], ["Cu", "2a", 0, 0, 0], ["H", "4e", 0.0153, 0.6854, 0.6787], ["H", "4e", 0.0772, 0.599, 0.7985], ["H", "4e", 0.0815, 0.1272, 0.2159], ["H", "4e", 0.3139, 0.0959, 0.1874], ["H", "4e", 0.3002, 0.637, 0.5345], ["H", "4e", 0.3236, 0.5628, 0.4067], ["S", "4e", 0.2609, 0.6456, 0.1237], ["O", "4e", 0.0095, 0.1115, 0.803], ["O", "4e", 0.0529, 0.676, 0.1599], ["O", "4e", 0.1564, 0.1112, 0.1396], ["O", "4e", 0.2108, 0.5804, 0.9897], ["O", "4e", 0.2851, 0.5633, 0.5012], ["O", "4e", 0.3833, 0.7412, 0.1033], ["O", "4e", 0.4024, 0.5835, 0.2487]], "relaxed_in": "r²SCAN", "starting_structure": "a measured one from the Crystallography Open Database"}, "ground_state": {"method": "r²SCAN", "program": "dft", "energy_above_hull_meV_per_atom": 0, "magnetic_order": "ferromagnetic", "kind_of_order_is_decided_in_this_method": false}, "notes_on_the_results": {"notes": ["Every transition is moved up by 3.05 eV, which makes the least direct gap 4.58 eV, as in HSE06. That is also its band gap.", "The transition across r²SCAN's least direct gap, at Γ, is forbidden or nearly so: its Kane energy 2|p|²/m is under 0.01 eV. No transition at that point up to 3.0 eV higher has a mean Kane energy of 1 eV.", "Direct absorption that is under 1 per μm, but can still matter in a thick piece, begins at the least direct gap of 4.58 eV.", "Some polarisation reaches 1 per μm at 5.64 eV, and at 5.78 eV all of them do, a spread of 0.14 eV. The first polarisation lies at 14° from a and the last along b, 90° apart. In between, the strongest absorption falls back to 1.1 per μm, at 5.68 eV.", "Up to 12 eV, the mean ε₂, smoothed by 0.1 eV, has peaks of 0.11 at 5.9 eV, 0.26 at 7.2 eV and 0.52 at 10.0 eV.", "The shift exceeds the gap that it corrects, so the strength of the absorption near the edge is uncertain. Where that absorption is strong, the index is uncertain too, even at long wavelengths. In a magnet one shift for all transitions is crude, and those within an ion's own shell, which colour many such crystals, are missing.", "The remaining notes are on the crystal's structure and ground state.", "Learned potentials relaxed some other structures of this formula and put them higher, and DFT didn't calculate them, so one may still be lower.", "The magnetic order is undecided, since the lowest states are too close to rank with confidence.", "Without a U, the gap in r²SCAN of a compound with moments on an open d shell can be several times too narrow."]}, "run_times": {"this_property": ["HSE06 single point with band energies (62 atoms, 12 k-points, bands at 6 k-points, spin-polarised): 76 s on 32 vCPUs (AMD EPYC).", "r²SCAN single point with independent-particle optics (62 atoms, 72 k-points, 36-point k-mesh for the optics, 311 bands, k·p interpolation between the k-points, spin-polarised): 98 s on 16 vCPUs (AMD EPYC).", "r²SCAN single point with independent-particle optics (62 atoms, 72 k-points, 1 k-point for the optics, 84 empty bands, spin-polarised): 3.4 min on 16 vCPUs (Intel Xeon).", "Together these used 2.0 vCPU-hours."]}}